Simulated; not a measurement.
{"formula": "Tl9YSe6", "space_group": "I4/m", "property": "relaxed structure and formation energy", "method": {"name": "r²SCAN+rVV10", "program": "our DFT code"}, "notes": ["A learned potential took the relaxation's first steps, and DFT finished it. No distortion of lower symmetry was looked for, except any that an order of spins or orbitals brings, so the crystal may be unstable against one.", "The values with spin–orbit coupling rest on a further run, with no atom moved. All the others leave it out. In our tests on six compounds, our DFT code and VASP differed by 0.01 eV per atom on average in the coupling's effect on the formation energy.", "The hull is built from a list of measured and predicted phases of these elements, in the same method. Most of those were relaxed by a learned potential and then loosely by DFT, which in a few left the potential's cell as it was.", "In our tests the cohesive energies of 22 transition metals missed by 0.4 eV per atom on average, and a compound carries its elements' errors in proportion.", "Without spin–orbit coupling, which lowers free atoms of Tl, Pb, Bi and Po, the cohesive energy is too high.", "A label such as Tl1 counts that element's sites, in the structure's order.", "The formation energy is relative to hcp Tl, hcp Y (ferromagnetic in r²SCAN+rVV10, unlike the real metal; the moments lower that metal by about 40 meV per Y atom) and trigonal Se.", "Our list of phases has no other structure of this formula, so none was compared.", "Without spin–orbit coupling, a narrow gap in r²SCAN+rVV10 of a compound of Sb, Te, Hg or Tl can be too wide as well as too narrow.", "With spin–orbit coupling a gap in r²SCAN+rVV10 is usually too narrow, so it needn't be nearer the real one than the gap without."], "structure": {"cell": {"a": 8.453, "c": 12.828}, "sites": [["Tl", "2a", 0, 0, 0], ["Tl", "16i", 0.1451, 0.3459, 0.3436], ["Y", "2b", 0, 0, 0.5], ["Se", "4e", 0, 0, 0.2762], ["Se", "8h", 0.1843, 0.3558, 0]], "relaxed_in": "r²SCAN+rVV10", "before_relaxation": {"source": "a calculated one, made by putting other elements into a structure from the Materials Project or the Crystallography Open Database and relaxing it with the learned potential PET-OMat", "space_group": "I4/m", "cell": {"a": 8.754, "c": 13.403}, "sites": [["Tl", "2a", 0, 0, 0], ["Tl", "16i", 0.1237, 0.3282, 0.3455], ["Y", "2b", 0, 0, 0.5], ["Se", "4e", 0, 0, 0.2842], ["Se", "8h", 0.1972, 0.3543, 0]]}}, "values": {"formation_energy_eV_per_atom": -0.707, "energy_above_hull_meV_per_atom": 13, "cohesive_energy_eV_per_atom": 3.32, "band_gap_eV": 0.72, "gap_is_direct": false, "least_direct_gap_eV": 1.06, "density_g_per_cm3": 8.7, "volume_Å3_per_atom": 28.65, "magnetic_order": "none", "formation_energy_with_spin_orbit_eV_per_atom": -0.644, "band_gap_with_spin_orbit_eV": 0.56, "least_direct_gap_with_spin_orbit_eV": 0.9, "dimensions_of_bonding": 3, "is_polar": false, "nearest_neighbours_Å": {"Y–Se": 2.87, "Tl–Se": 3.0}, "neighbours": {"Tl1": "6 Se (4 at 3.39 and 2 at 3.54 Å) [TlSe₆ octahedron]", "Tl2": "4 Se at 3.00 to 3.49 Å and 4 Tl (1 at 3.40, 2 at 3.49 and 1 at 3.58 Å) [1 more Se at 3.61 Å]", "Y": "6 Se (2 at 2.87 and 4 at 2.93 Å) [YSe₆ octahedron]", "Se1": "1 Y at 2.87 Å and 9 Tl (4 at 3.29, 1 at 3.54 and 4 at 3.61 Å)", "Se2": "1 Y at 2.93 Å and 7 Tl at 3.00 to 3.49 Å"}, "shortest_distances_of_other_pairs_Å": {"Tl–Y": 3.75}, "lowest_mixture_of_other_formulas": [{"formula": "Tl2Se", "space_group": "P3", "share_of_atoms": 0.75, "formation_energy_eV_per_atom": -0.424, "structure_is_by_analogy": true}, {"formula": "TlYSe2", "space_group": "R-3m", "share_of_atoms": 0.25, "formation_energy_eV_per_atom": -1.608, "structure_is_from": "the Materials Project"}], "energy_above_that_mixture_meV_per_atom": 13}, "notes_on_the_results": {"notes": ["Through its 6 Se, Tl1 shares edges with 8 Tl, and corners with 16 Tl (Tl–Se–Tl 105 to 130°) and 6 Y. Through its 4 Se, Tl2 shares faces with 1 Tl and 1 Y, edges with 5 Tl, and corners with 9 Tl (Tl–Se–Tl 90 to 154°) and 1 Y. Through its 6 Se, Y shares faces with 8 Tl, and corners with 14 Tl.", "No moments survive from a start with parallel spins.", "The band gap is indirect, from Γ to a point near k = (0, 0, 0.4). At their nearest, the two edges' k-points lie 0.20 Å⁻¹ apart. The least direct gap lies at a point near k = (0, 0, 0.23). Here k is in the reciprocal axes of the conventional cell."], "on_the_method": {"known_error": "On compounds with a large volume per atom in our tests, it missed measured formation enthalpies by 0.06 eV per atom and volumes by 1.7% on average. Its competing phases and elements may have used any of our builds. Put on one zero, their energies agreed within 0.13 meV per atom in nine of ten, but about one magnetic run in fifty ended in another state."}}, "run_times": {"relaxation_and_ground_state": ["The learned potential PET-MAD, first guess at the structure, which DFT may not use (16 atoms): 10 s on 4 vCPUs (AMD EPYC).", "Our DFT code, r²SCAN+rVV10 single point, 2 runs (16 atoms, 3×3×3 k-mesh): 18 s and 35 s (spin-polarised) on 4 vCPUs (Intel Xeon).", "Our DFT code, r²SCAN+rVV10 single point (16 atoms, 128 k-points): 4 s on 16 vCPUs (AMD EPYC).", "Our DFT code, r²SCAN+rVV10 relaxation, 3 runs (16 atoms): from 11 s (5×5×5 k-mesh, 2 steps) to 27 s (4×4×4 k-mesh, 6 steps) on 16 vCPUs (Intel Xeon), summing to 52 s.", "Our DFT code, r²SCAN+rVV10 single point with band energies, 5 runs (16 atoms, 4×4×4 k-mesh): from 4 s (bands at 9 k-points) to 8 s (bands at 6 k-points) on 16 vCPUs, summing to 27 s.", "Our DFT code, r²SCAN+rVV10+SOC single point with band energies, 2 runs (16 atoms, 3×3×3 k-mesh): 32 s (with a search for the band edges over many further k-points) and 42 s (bands at 10 k-points) on 16 vCPUs (Intel Xeon).", "Together these used 46 vCPU-minutes."]}}